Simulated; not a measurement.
{"formula": "Rb2SrZn3F12", "space_group": "R-3m", "property": "orbital make-up of the electronic states", "method": {"name": "r²SCAN, with Löwdin's projections of the states", "program": "our DFT code", "known_error": "In our tests on 61 crystals, our DFT code and VASP agreed within 0.05 eV on a centre and 1 point on a share nine times in ten, but another choice of orbitals often changes a share by 10 to 60% of itself, and typically moves a centre by 0.1 eV, or by 0.3 for an early metal's d and 0.7 for a metal's p."}, "notes": ["Our DFT code projects the states on free atoms' orbitals, made orthogonal by Löwdin's method, and our own script averages over energy, so counts and shares are approximate.", "A shell's centre is the mean energy of the middle 80% of its filled states, over all its element's atoms, and its marks are the means around their 10% and 90% points. Its count includes its share of the bonds, so a formally empty shell has one too.", "What a shell has below the lowest energy that is counted, as in the 2s bands of N, O and F, is left out, so its count can be short.", "In our tests against measurement (in arXiv:1505.05245 and arXiv:2007.11150), r²SCAN put the d states of Zn and Cd 1.6 to 3.2 eV too high.", "Energies are from the Fermi level, and states are counted down to −12 eV, or −17 for Rb 4p and Zn 3d. A shell may have gaps between its marks, so its centre is a mean and needn't be a level. Weight in a distant band can pull a mark far out, and the centre too.", "Densities of states are of both spins, and are converged to about 5%, except beside narrow peaks and in dips. Those at the Fermi level are averaged over about 0.1 eV, so beside a steep edge they take in its tail.", "The empty d shell of Rb isn't projected on, though those of Ca, Sr and Ba are. So the other atoms' figures take in part of that weight, and can read up to about a fifth higher than they would beside one of those three.", "The rest of the states lies in shells that aren't named, such as most elements' outer s, or in no orbital, as between the atoms. Most metals' empty p shells aren't projected on, so their neighbours' counts and shares take in part of that weight.", "The empty d shell of Sr is projected on for the shares, and not for the counts.", "The d shell of Sr is wide enough to take in part of the neighbours' states, so its weight at the Fermi level can be too high.", "These states are calculated without spin–orbit coupling, which would split Rb 4p.", "The remaining notes are on the crystal's structure and ground state.", "Without a U, r²SCAN can turn an insulating oxide or halide with moments into a metal.", "r²SCAN can give a metal moments that are too large, or that the real one lacks, and can choose the wrong order."], "caution": "The crystal's structure or ground state is in some doubt; see the notes after the results.", "structure": {"cell": {"a": 7.513, "c": 16.692}, "sites": [["Rb", "6c", 0, 0, 0.3917], ["Sr", "3a", 0, 0, 0], ["Zn", "9d", 0.5, 0, 0.5], ["F", "18h", 0.1258, 0.8742, 0.1491], ["F", "18h", 0.1528, 0.8472, 0.7211]], "relaxed_in": "r²SCAN", "starting_structure": "a calculated one from the Alexandria database"}, "values": {"filled_shells": {"Rb 4p": {"electrons_per_atom": 6.0, "centre_eV": -7.56, "lower_mark_eV": -7.8, "upper_mark_eV": -7.3}, "Zn 3d": {"electrons_per_atom": 9.7, "centre_eV": -4.38, "lower_mark_eV": -5.6, "upper_mark_eV": -1.6}, "F 2p": {"electrons_per_atom": 5.7, "centre_eV": -2.23, "lower_mark_eV": -4.9, "upper_mark_eV": -1.0}}, "states_at_the_fermi_level_per_eV_per_atom": 0.23, "mean_states_per_eV_per_atom_in_ranges_from_the_fermi_level": {"−1.5 to 0 eV": 0.83, "−0.3 to 0 eV": 0.18, "0 to 0.3 eV": 0.37, "0 to 1.5 eV": 0.074}, "shares_at_the_fermi_level_percent": {"F 2p": 69, "Zn 3d": 30, "the rest": 2}, "states_at_the_fermi_level_per_eV_per_atom_of_its_element": {"Sr 4d": 0.007, "Zn 3d": 0.41, "F 2p": 0.24}}, "ground_state": {"method": "r²SCAN", "program": "our DFT code", "energy_above_hull_meV_per_atom": 19, "magnetic_order": "ferromagnetic", "kind_of_order_is_decided_in_this_method": false}, "notes_on_the_results": {"notes": ["Within 1.5 eV of the Fermi level the density of states, per eV and atom and averaged over about 0.1 eV, is highest (1.84) at −1.40 eV. It stays above half of that from −2.23 to −0.93 eV, which reaches beyond those 1.5 eV. Within 1.5 eV of the Fermi level it is lowest (0.000) at the upper end of that range.", "The remaining notes are on the crystal's structure and ground state.", "The magnetic order is undecided, since the lowest states are too close to rank with confidence.", "The ground state's Fermi level lies about 0.3 eV below a gap of about 5.9 eV, with 2 holes between them for every 18 atoms."]}, "run_times": {"this_property": ["Our DFT code, r²SCAN single point with density of states, 2 runs (18 atoms, 6×6×6 k-mesh, 11×11×11 k-mesh for the density of states, spin-polarised): 61 to 78 s each on 16 vCPUs (Intel Xeon).", "Of these, the runs added for the analysis of the shells (methods run: r²SCAN) used 16 vCPU-minutes.", "Of these, the runs added for the analysis of the Fermi level (methods run: r²SCAN) used 21 vCPU-minutes.", "A calculation may also rest on runs that weren't added for it."]}}